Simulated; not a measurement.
{"material": "amorphous Si₆₃C₃₇ at 2.449 g/cm³", "family": "covalent amorphous films", "design": {"base": "C", "second": "Si", "second_percent": 63, "third": null, "third_percent": 0, "fourth": null, "fourth_percent": 0, "packing": 98}, "nominal_atomic_percent": {"C": 37.0, "Si": 63.0}, "method": "One cell of this glass, which learned potentials quenched from the melt and DFT then relaxed. One cell's values scatter about the glass's. Springs hindered gas molecules from forming while it was hot, and where there is Si they also hinder any O from bonding to C or H. The density is an input. So fast a quench leaves far more dangling bonds than a real film has, and the composition may really crystallise or unmix. VASP then calculated the cells in r²SCAN+rVV10 at one k-point, without spin. A cell counts as relaxed if no force is over 0.15 eV/Å. A learned potential proposes how the ions follow a strain or a field, and directions in which it slides are pinned. That can leave one cell's modulus a fifth too high. The moduli are Voigt's averages, an upper bound. Neighbours are counted within 0.4 Å of the sum of their covalent radii but not across four-membered rings, and their means are over the atoms other than hydrogen. The mean bond length averages each kind of bond's median, and leaves out bonds to hydrogen. The formation energy is from the elements' crystals and molecules, whose runs had their own cutoff and k-meshes, with no correction. The electrons' responses are plain r²SCAN's. The spectrum is of independent electrons on a finer mesh, with the empty bands raised by HSE06's shift. The index is at 633 nm, from ε∞ in a finite field, with that spectrum's dispersion. A defect's absorption can pull a cell's index below √ε∞.", "check_against_measurements": {"summary": "Against measurements on deposited films, at their measured densities, this method's mean error, and its root-mean-square error in a change, were: Young's modulus 15% high and 31% (9 cases, and 4 with no value); index 31% high and 76% (10 cases, and 7 with no value); dielectric constant κ 4% low and 23% (13 cases, and 1 with no value). Over amorphous materials of all sorts, they were 1% high and 2% for 50 bond lengths, and 1% high and 13% for 53 coordination numbers. The index did no better than predicting no change. No formation energy or thermal conductivity was compared.", "properties": {"Young's modulus": {"bar": "missed, with an error in a change of 31%, against a bar of 22% and 143% for predicting no change", "least_change_taken_as_resolved": "37%"}, "dielectric constant κ": {"bar": "missed, with an error in a change of 23%, against a bar of 15% and 40% for predicting no change", "least_change_taken_as_resolved": "27%"}, "mean bond length": {"bar": "missed, with an error in a change of 2.7% among films, against a bar of 2% and 22% for predicting no change", "least_change_taken_as_resolved": "4%"}, "mean coordination number": {"bar": "missed, with an error in a change of 13% (15% among films), against a bar of 10% and 69% for predicting no change", "least_change_taken_as_resolved": "17%"}}, "failed": {"refractive index": "an error in a change of 76%, against a bar of 3.5% and 18% for predicting no change"}}, "atoms_in_the_cell": {"C": 37, "Si": 63}, "density_g_per_cm3": 2.449, "youngs_modulus_gpa": 167.746, "mean_coordination": 3.88, "mean_bond_length_angstrom": 2.032, "formation_energy_ev_per_atom": 0.283, "pressure_gpa": -3.936, "bulk_modulus_gpa": 85.951, "shear_modulus_gpa": 71.398, "failures": [], "structure_from_the_learned_potential": {"cubic_cell_side_angstrom": 11.45, "positions_angstrom": {"C": [[11.327, 10.745, 4.415], [0.9, 2.343, 7.652], [4.978, 9.901, 5.264], [1.072, 0.075, 1.347], [6.276, 2.9, 1.721], [3.565, 3.859, 0.508], [10.911, 0.842, 10.059], [7.616, 8.507, 4.57], [1.394, 10.832, 8.178], [2.409, 1.575, 10.169], [9.441, 0.413, 2.851], [10.627, 9.347, 1.604], [2.418, 0.227, 5.509], [4.406, 0.009, 8.086], [6.291, 5.625, 8.312], [6.572, 2.514, 7.416], [2.14, 8.736, 5.995], [3.62, 10.067, 2.412], [4.558, 6.755, 6.049], [9.575, 2.192, 7.095], [10.185, 3.7, 9.452], [8.046, 0.434, 8.993], [2.917, 10.019, 10.736], [7.767, 0.017, 5.728], [3.595, 8.389, 8.487], [6.496, 8.836, 7.453], [3.341, 6.875, 11.364], [1.697, 4.562, 9.603], [7.255, 0.679, 0.497], [5.556, 1.849, 10.308], [7.652, 9.412, 1.339], [6.188, 9.91, 10.002], [3.981, 3.187, 8.003], [11.121, 0.509, 5.394], [4.074, 0.815, 1.055], [6.359, 0.058, 3.059], [4.88, 1.483, 5.283]], "Si": [[4.542, 4.932, 8.682], [2.253, 6.846, 1.514], [10.458, 6.909, 10.792], [6.707, 0.244, 10.227], [9.47, 11.308, 4.741], [6.965, 8.46, 2.843], [1.406, 5.69, 8.053], [6.059, 9.293, 0.271], [1.084, 0.646, 6.74], [0.765, 1.373, 11.351], [0.097, 10.556, 9.486], [1.918, 9.087, 7.702], [10.519, 2.283, 5.372], [10.746, 2.088, 8.656], [11.053, 10.899, 2.5], [3.255, 5.118, 10.595], [6.767, 6.649, 9.842], [0.048, 3.315, 1.152], [2.746, 8.612, 3.147], [4.152, 11.392, 6.16], [5.22, 10.034, 3.396], [8.474, 3.822, 10.238], [5.188, 1.834, 8.54], [7.422, 8.824, 9.099], [2.774, 0.325, 2.282], [0.382, 3.933, 6.634], [4.115, 10.406, 0.665], [2.822, 11.364, 9.299], [2.777, 8.216, 10.148], [5.224, 7.098, 0.125], [5.051, 3.037, 6.365], [7.762, 6.869, 5.252], [7.342, 4.086, 8.175], [7.013, 2.461, 11.45], [3.313, 3.885, 3.714], [5.077, 9.657, 8.487], [9.265, 9.319, 0.369], [1.185, 10.047, 0.088], [6.603, 1.1, 4.558], [5.766, 1.084, 1.666], [11.422, 4.607, 10.516], [3.784, 8.326, 5.261], [1.528, 9.943, 4.792], [4.863, 4.08, 1.861], [6.239, 6.994, 6.972], [3.187, 1.525, 4.317], [0.26, 8.032, 0.953], [3.49, 6.697, 7.587], [2.111, 4.397, 1.772], [7.89, 11.213, 1.955], [2.249, 2.895, 8.797], [8.312, 5.881, 11.388], [6.686, 6.24, 1.819], [7.43, 3.017, 3.249], [9.625, 4.065, 7.615], [7.996, 1.207, 7.323], [9.388, 11.155, 9.992], [6.91, 5.183, 3.916], [9.694, 2.329, 3.022], [4.809, 5.104, 5.111], [0.546, 7.651, 9.067], [3.873, 2.072, 11.212], [6.818, 9.698, 5.794]]}}, "structure_relaxed_by_dft": {"cubic_cell_side_angstrom": 11.45, "positions_angstrom": {"C": [[11.328, 10.761, 4.436], [0.912, 2.346, 7.666], [4.94, 9.921, 5.234], [1.041, 0.077, 1.34], [6.289, 2.913, 1.73], [3.579, 3.862, 0.518], [10.889, 0.835, 10.105], [7.541, 8.505, 4.551], [1.409, 10.833, 8.182], [2.408, 1.588, 10.17], [9.417, 0.395, 2.841], [10.584, 9.238, 1.804], [2.394, 0.231, 5.486], [4.385, 0.039, 8.066], [6.363, 5.689, 8.332], [6.608, 2.481, 7.434], [2.12, 8.734, 5.985], [3.565, 10.096, 2.41], [4.562, 6.776, 6.054], [9.577, 2.141, 7.154], [10.191, 3.694, 9.483], [8.014, 11.384, 8.888], [2.937, 10.047, 10.715], [7.761, 0.008, 5.695], [3.558, 8.39, 8.478], [6.446, 8.927, 7.425], [3.37, 6.886, 11.357], [1.713, 4.577, 9.626], [7.268, 0.688, 0.476], [5.585, 1.865, 10.298], [7.62, 9.395, 1.325], [6.032, 9.928, 10.024], [4.003, 3.224, 7.992], [11.121, 0.484, 5.435], [4.067, 0.827, 1.053], [6.341, 0.04, 3.033], [4.875, 1.49, 5.262]], "Si": [[4.6, 4.968, 8.703], [2.292, 6.859, 1.539], [10.559, 6.879, 10.868], [6.644, 0.208, 10.255], [9.46, 11.269, 4.71], [6.909, 8.437, 2.812], [1.387, 5.701, 8.056], [6.025, 9.29, 0.28], [1.084, 0.636, 6.765], [0.765, 1.38, 11.362], [0.128, 10.504, 9.486], [1.924, 9.092, 7.688], [10.515, 2.242, 5.406], [10.774, 2.071, 8.686], [11.033, 10.867, 2.527], [3.286, 5.116, 10.602], [6.899, 6.795, 9.814], [0.098, 3.328, 1.177], [2.727, 8.618, 3.154], [4.134, 11.411, 6.137], [5.166, 10.052, 3.369], [8.479, 3.841, 10.256], [5.191, 1.853, 8.532], [7.447, 9.317, 8.953], [2.74, 0.358, 2.279], [0.385, 3.948, 6.613], [4.099, 10.419, 0.673], [2.832, 11.392, 9.286], [2.762, 8.229, 10.152], [5.261, 7.099, 0.049], [5.074, 3.035, 6.354], [7.792, 6.894, 5.249], [7.386, 4.104, 8.173], [7.028, 2.473, 0.015], [3.324, 3.911, 3.745], [4.995, 9.677, 8.478], [9.298, 9.228, 0.533], [1.241, 10.067, 0.08], [6.596, 1.097, 4.533], [5.759, 1.09, 1.656], [0.001, 4.566, 10.542], [3.775, 8.337, 5.248], [1.516, 9.933, 4.788], [4.869, 4.08, 1.88], [6.243, 7.064, 6.964], [3.156, 1.547, 4.308], [0.34, 8.115, 0.987], [3.487, 6.674, 7.601], [2.14, 4.41, 1.803], [7.874, 11.21, 1.944], [2.262, 2.916, 8.804], [8.359, 5.925, 11.39], [6.696, 6.242, 1.797], [7.455, 3.015, 3.26], [9.659, 4.039, 7.626], [8.012, 1.114, 7.287], [9.473, 11.013, 9.989], [6.918, 5.2, 3.903], [9.703, 2.314, 3.017], [4.834, 5.124, 5.116], [0.527, 7.671, 9.083], [3.878, 2.078, 11.209], [6.757, 9.737, 5.761]]}}, "run_times": ["melt and quenches on learned NEPs in LAMMPS, and an anneal on PET-MAD-S 1.6, 6 runs (100 atoms): 3,416 to 4,203 s each on 4 vCPUs (AMD EPYC).", "r²SCAN+rVV10 relaxation in VASP, 6 runs (100 atoms): 456 to 917 s each on 16 vCPUs (AMD EPYC).", "r²SCAN response to a field in VASP, 3 runs (100 atoms): 1,260 to 1,708 s each on 16 vCPUs (AMD EPYC, Intel Xeon).", "r²SCAN+rVV10 force constants in VASP, 3 runs (100 atoms): 496 to 1,601 s each on 16 vCPUs (AMD EPYC).", "r²SCAN+rVV10 elastic constants in VASP, 6 runs (100 atoms): 730 to 1,356 s each on 16 vCPUs (AMD EPYC).", "HSE06 levels in VASP, 4 runs (100 atoms): 131 to 161 s each on 16 vCPUs (AMD EPYC).", "r²SCAN optical spectrum in VASP, 4 runs (100 atoms): 356 to 920 s each on 16 vCPUs (AMD EPYC).", "r²SCAN response to a field in VASP, with no result: 54 s on 16 vCPUs (AMD EPYC)."]}